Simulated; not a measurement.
{"material": "amorphous Sn₄₂Si₂₄Zr₂₀In₁₄ oxide", "family": "amorphous oxide semiconductors", "design": {"base": "Sn", "second": "Zr", "second_percent": 20, "third": "In", "third_percent": 14, "fourth": "Si", "fourth_percent": 24}, "nominal_atomic_percent": {"In": 4.78, "O": 65.87, "Si": 8.19, "Sn": 14.33, "Zr": 6.83}, "method": "One cell of this glass, which learned potentials quenched from the melt and DFT then relaxed. One cell's values scatter about the glass's. Springs kept the hot anions from pairing. So fast a quench leaves more disorder than a real glass has, and the composition may really crystallise or unmix. VASP then calculated the cells in r²SCAN+rVV10 at one k-point, without spin. A cell counts as relaxed if no force is over 0.15 eV/Å. A learned potential proposes how the ions follow a strain or a field, and directions in which it slides are pinned. That can leave one cell's modulus a fifth too high. The moduli are Voigt's averages, an upper bound. Neighbours are counted within 1.32 times the cation's usual distance to its three nearest anions, and their means are over the cations. The mean bond length averages each kind of bond's median. The formation energy is from the elements' crystals and molecules, whose runs had their own cutoff and k-meshes, with no correction. The electrons' responses are plain r²SCAN's. The spectrum is of independent electrons on a finer mesh, with the empty bands raised by HSE06's shift. Tauc's line is fitted where α is 30,000 to 200,000 per cm, and no gap is given where it ends well below the cells' lowest transitions. The index is at 633 nm, from ε∞ in a finite field, with that spectrum's dispersion.", "check_against_measurements": {"summary": "Against measurements on dense films and bulk glasses of oxides and oxynitrides, this method's mean error, and its root-mean-square error in a change, were: density 1% low and 5% (45 cases); Young's modulus 18% low and 21% (29 cases); index 1% high and 3% (34 cases); dielectric constant κ 3% low and 37% (76 cases); Tauc gap 13% low and 23% (31 cases, and 1 with no value). Over amorphous materials of all sorts, they were 1% high and 2% for 50 bond lengths, and 1% high and 13% for 53 coordination numbers. No formation energy or thermal conductivity was compared.", "properties": {"density": {"bar": "met", "least_change_taken_as_resolved": "12%"}, "Young's modulus": {"bar": "missed, with an error in a change of 21% (23% among films), against a bar of 11% and 64% for predicting no change", "least_change_taken_as_resolved": "26%"}, "refractive index": {"bar": "missed, with an error in a change of 4.1% among films, against a bar of 3.5% and 19% for predicting no change", "least_change_taken_as_resolved": "7%"}, "dielectric constant κ": {"bar": "missed, with an error in a change of 37% (45% among films), against a bar of 15% and 90% for predicting no change", "least_change_taken_as_resolved": "57%"}, "mean bond length": {"bar": "missed, with an error in a change of 2.7% among films, against a bar of 2% and 22% for predicting no change", "least_change_taken_as_resolved": "4%"}, "mean coordination number": {"bar": "missed, with an error in a change of 13% (15% among films), against a bar of 10% and 69% for predicting no change", "least_change_taken_as_resolved": "17%"}}}, "atoms_in_the_cell": {"In": 4, "O": 64, "Si": 8, "Sn": 14, "Zr": 7}, "density_g_per_cm3": 5.41, "youngs_modulus_gpa": 106.433, "mean_coordination": 5.515, "mean_bond_length_angstrom": 2.012, "formation_energy_ev_per_atom": -2.418, "static_dielectric_constant": 14.336, "refractive_index": 1.965, "tauc_gap_ev": 3.44, "bulk_modulus_gpa": 100.811, "shear_modulus_gpa": 40.193, "electronic_dielectric_constant": 3.734, "hse06_gap_between_levels_at_gamma_ev": 3.262, "failures": [], "structure_from_the_learned_potential": {"cubic_cell_side_angstrom": 10.726, "positions_angstrom": {"In": [[3.293, 0.063, 4.911], [6.038, 10.158, 2.425], [2.397, 5.994, 8.432], [1.827, 8.659, 9.943]], "O": [[7.224, 6.758, 3.032], [1.165, 4.112, 4.464], [2.3, 10.369, 0.136], [8.557, 6.31, 6.67], [4.334, 4.984, 9.227], [7.207, 8.377, 8.94], [9.763, 8.629, 3.733], [2.489, 7.965, 7.999], [7.532, 8.558, 5.594], [0.988, 6.83, 10.032], [8.798, 1.609, 0.04], [0.827, 10.005, 8.688], [6.417, 2.629, 7.855], [1.873, 9.157, 4.986], [10.269, 6.164, 4.489], [7.321, 4.119, 0.644], [3.843, 3.201, 1.385], [9.71, 7.873, 8.505], [9.995, 10.536, 1.785], [1.319, 2.906, 7.411], [2.942, 5.152, 6.552], [3.396, 1.8, 9.01], [8.188, 4.691, 4.707], [3.723, 4.168, 4.144], [2.959, 10.673, 7.044], [7.001, 0.816, 9.377], [10.635, 2.907, 2.399], [5.833, 2.728, 2.787], [9.548, 5.46, 2.176], [6.766, 1.093, 1.225], [0.111, 7.8, 6.274], [1.137, 7.592, 2.083], [0.54, 0.595, 6.549], [0.21, 5.556, 7.685], [3.469, 7.669, 0.156], [10.233, 0.515, 4.236], [5.798, 4.689, 5.694], [5.179, 7.11, 8.411], [8.984, 9.921, 10.088], [4.372, 0.756, 1.518], [6.935, 9.536, 0.583], [9.674, 2.719, 5.542], [9.92, 4.515, 10.438], [5.091, 8.399, 1.91], [5.315, 0.062, 4.299], [1.892, 4.35, 9.607], [4.777, 9.976, 9.381], [4.966, 7.655, 5.681], [5.439, 2.575, 10.425], [7.009, 2.141, 5.339], [5.914, 10.249, 6.94], [8.719, 0.339, 6.406], [4.194, 2.207, 6.162], [8.828, 7.296, 0.159], [1.809, 1.497, 1.67], [0.57, 1.99, 9.802], [2.828, 9.864, 2.712], [2.414, 1.837, 4.299], [1.736, 4.892, 1.658], [6.988, 4.949, 8.596], [6.108, 6.418, 10.666], [8.968, 3.267, 8.143], [2.902, 6.865, 3.883], [7.879, 10.397, 3.5]], "Si": [[9.977, 6.822, 7.312], [8.695, 8.387, 9.662], [7.748, 0.209, 10.707], [5.76, 5.778, 9.197], [9.962, 1.114, 5.728], [9.503, 10.179, 3.272], [2.821, 0.229, 1.499], [5.382, 2.124, 1.344]], "Sn": [[0.062, 3.826, 8.819], [4.208, 5.935, 5.208], [6.239, 8.236, 7.112], [1.639, 1.074, 8.305], [2.455, 3.286, 5.806], [5.336, 2.962, 4.649], [0.808, 7.653, 4.116], [3.553, 3.43, 10.165], [10.568, 1.529, 0.94], [3.183, 7.871, 2.139], [0.242, 5.87, 0.821], [8.323, 6.868, 4.65], [7.087, 0.044, 5.37], [1.395, 9.252, 6.91]], "Zr": [[7.742, 5.931, 1.269], [2.135, 3.322, 2.72], [9.956, 4.131, 3.907], [7.662, 3.776, 6.604], [7.518, 3.014, 9.707], [5.231, 0.929, 8.324], [5.408, 8.457, 10.417]]}}, "structure_relaxed_by_dft": {"cubic_cell_side_angstrom": 10.715, "positions_angstrom": {"In": [[3.283, 0.064, 4.899], [6.036, 10.16, 2.426], [2.402, 5.986, 8.432], [1.832, 8.651, 9.931]], "O": [[7.179, 6.738, 3.031], [1.168, 4.119, 4.46], [2.328, 10.368, 0.115], [8.554, 6.265, 6.667], [4.334, 4.969, 9.223], [7.193, 8.359, 8.933], [9.746, 8.612, 3.719], [2.497, 7.958, 7.983], [7.533, 8.533, 5.604], [0.981, 6.827, 10.021], [8.798, 1.609, 0.037], [0.816, 9.987, 8.684], [6.405, 2.629, 7.842], [1.857, 9.154, 4.973], [10.25, 6.151, 4.489], [7.273, 4.095, 0.645], [3.869, 3.229, 1.394], [9.696, 7.849, 8.497], [9.991, 10.53, 1.774], [1.314, 2.895, 7.403], [2.94, 5.152, 6.551], [3.383, 1.804, 9.001], [8.158, 4.683, 4.689], [3.734, 4.176, 4.133], [2.968, 10.664, 7.043], [7.0, 0.82, 9.358], [10.629, 2.913, 2.394], [5.858, 2.738, 2.796], [9.521, 5.45, 2.176], [6.774, 1.099, 1.224], [0.112, 7.785, 6.273], [1.123, 7.594, 2.082], [0.548, 0.591, 6.543], [0.223, 5.541, 7.684], [3.467, 7.647, 0.154], [10.232, 0.507, 4.23], [5.792, 4.7, 5.703], [5.162, 7.096, 8.391], [8.976, 9.904, 10.072], [4.376, 0.778, 1.54], [6.93, 9.532, 0.585], [9.673, 2.714, 5.538], [9.914, 4.496, 10.44], [5.074, 8.406, 1.905], [5.308, 0.074, 4.297], [1.891, 4.341, 9.615], [4.781, 9.964, 9.363], [4.946, 7.658, 5.678], [5.421, 2.552, 10.402], [7.01, 2.14, 5.341], [5.903, 10.243, 6.928], [8.717, 0.334, 6.404], [4.189, 2.215, 6.16], [8.815, 7.279, 0.167], [1.819, 1.518, 1.644], [0.569, 1.979, 9.791], [2.821, 9.86, 2.699], [2.41, 1.84, 4.288], [1.738, 4.912, 1.663], [6.986, 4.942, 8.583], [6.103, 6.415, 10.65], [8.963, 3.266, 8.138], [2.894, 6.859, 3.886], [7.873, 10.385, 3.5]], "Si": [[9.969, 6.799, 7.306], [8.686, 8.366, 9.656], [7.748, 0.206, 10.684], [5.755, 5.771, 9.182], [9.96, 1.109, 5.722], [9.496, 10.165, 3.263], [2.827, 0.241, 1.49], [5.4, 2.143, 1.346]], "Sn": [[0.066, 3.813, 8.814], [4.207, 5.929, 5.206], [6.216, 8.243, 7.108], [1.637, 1.064, 8.301], [2.447, 3.285, 5.803], [5.341, 2.965, 4.652], [0.797, 7.64, 4.114], [3.551, 3.423, 10.165], [10.558, 1.541, 0.941], [3.169, 7.864, 2.139], [0.229, 5.871, 0.823], [8.3, 6.849, 4.642], [7.083, 0.053, 5.368], [1.393, 9.243, 6.903]], "Zr": [[7.717, 5.906, 1.274], [2.152, 3.336, 2.715], [9.94, 4.119, 3.91], [7.656, 3.796, 6.606], [7.512, 2.993, 9.69], [5.209, 0.94, 8.313], [5.405, 8.45, 10.416]]}}, "run_times": ["melt and quench on the learned potential PET-MAD-S 1.6 (with VASP's single points, to correct its pressure), 6 runs (97 to 99 atoms): 2,174 to 6,059 s each on 16 vCPUs (AMD EPYC, Intel Xeon).", "r²SCAN+rVV10 relaxation in VASP, 6 runs (97 to 99 atoms): 380 to 1,095 s each on 16 vCPUs (AMD EPYC, Intel Xeon).", "r²SCAN response to a field in VASP, 4 runs (97 to 99 atoms): 1,955 to 5,400 s each on 16 vCPUs (AMD EPYC).", "r²SCAN+rVV10 force constants in VASP, 4 runs (97 to 99 atoms): 862 to 1,157 s each on 16 vCPUs (AMD EPYC, Intel Xeon).", "r²SCAN+rVV10 elastic constants in VASP, 6 runs (97 to 99 atoms): 1,174 to 1,887 s each on 16 vCPUs (AMD EPYC, Intel Xeon).", "HSE06 levels in VASP, 4 runs (97 to 99 atoms): 191 to 296 s each on 16 vCPUs (AMD EPYC).", "r²SCAN optical spectrum in VASP, 4 runs (97 to 99 atoms): 1,433 to 4,493 s each on 16 vCPUs (AMD EPYC, Intel Xeon)."]}